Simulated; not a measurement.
{"formula": "SrAuScTe3", "space_group": "Cmcm", "property": "orbital make-up of the electronic states", "method": {"name": "r²SCAN+rVV10, with Löwdin's projections of the states", "program": "our DFT code", "known_error": "In our tests on 61 crystals, our DFT code and VASP agreed within 0.05 eV on a centre and 1 point on a share nine times in ten, but another choice of orbitals often changes a share by 10 to 60% of itself, and typically moves a centre by 0.1 eV, or by 0.3 for an early metal's d and 0.7 for a metal's p."}, "notes": ["Our DFT code projects the states on free atoms' orbitals, made orthogonal by Löwdin's method, and our own script averages over energy, so counts and shares are approximate.", "A shell's centre is the mean energy of the middle 80% of its filled states, over all its element's atoms, and its marks are the means around their 10% and 90% points. Its count includes its share of the bonds, so a formally empty shell has one too.", "Energies are from the valence-band top, and states are counted down to −12 eV, or −17 for Sc 3d, Te 5s and Te 5p. A shell may have gaps between its marks, so its centre is a mean and needn't be a level. Weight in a distant band can pull a mark far out, and the centre too.", "The shares of the highest filled and the lowest empty state are means over any states that are degenerate with them. Those within 0.3 eV can differ, since a flatter band nearby can outweigh that state.", "The rest of the states lies in shells that aren't named, such as most elements' outer s, or in no orbital, as between the atoms. Most metals' empty p shells aren't projected on, so their neighbours' counts and shares take in part of that weight.", "The empty d shell of Sr is projected on for the shares, and not for the counts.", "The d shells of Sr and Sc are wide enough to take in part of the neighbours' states, so their weight in the filled states can be too high.", "These states are calculated without spin–orbit coupling, which would split Au 5d and Te 5p.", "The remaining notes are on the crystal's structure and ground state.", "Without spin–orbit coupling, a narrow gap in r²SCAN+rVV10 of a compound of Sb, Te, Hg or Tl can be too wide as well as too narrow.", "With spin–orbit coupling a gap in r²SCAN+rVV10 is usually too narrow, so it needn't be nearer the real one than the gap without."], "structure": {"cell": {"a": 4.273, "b": 14.382, "c": 11.14}, "sites": [["Sr", "4c", 0, 0.2331, 0.25], ["Au", "4c", 0, 0.539, 0.25], ["Sc", "4a", 0, 0, 0], ["Te", "4c", 0, 0.9151, 0.25], ["Te", "8f", 0, 0.3606, 0.5441]], "relaxed_in": "r²SCAN+rVV10", "starting_structure": "a calculated one from the Alexandria database"}, "values": {"filled_shells": {"Au 5d": {"electrons_per_atom": 9.8, "centre_eV": -4.71, "lower_mark_eV": -5.5, "upper_mark_eV": -2.3}, "Sc 3d": {"electrons_per_atom": 1.7, "centre_eV": -2.74, "lower_mark_eV": null, "upper_mark_eV": -1.2}, "Te 5s": {"electrons_per_atom": 1.8, "centre_eV": -11.6, "lower_mark_eV": -12.1, "upper_mark_eV": -8.8}, "Te 5p": {"electrons_per_atom": 4.8, "centre_eV": -3.03, "lower_mark_eV": -5.4, "upper_mark_eV": -1.2}}, "shares_within_0.3_eV_of_the_valence_band_top_percent": {"Te 5p": 79, "Au 5d": 12, "Sr 4d": 4, "Sc 3d": 3, "the rest": 2}, "shares_within_0.3_eV_of_the_conduction_band_bottom_percent": {"Sc 3d": 76, "Sr 4d": 9, "Te 5p": 6, "Au 5d": 1, "Te 5s": 1, "the rest": 7}, "shares_of_the_highest_filled_state_percent": {"Te 5p": 85, "Au 5d": 11, "Sr 4d": 3, "the rest": 1}, "shares_of_the_lowest_empty_state_percent": {"Sc 3d": 70, "Sr 4d": 14, "Te 5p": 4, "Au 5d": 3, "Te 5s": 1, "the rest": 8}}, "ground_state": {"method": "r²SCAN+rVV10", "program": "our DFT code", "energy_above_hull_meV_per_atom": 54, "magnetic_order": "none"}, "notes_on_the_results": {"notes": ["Part of Sc 3d lies far down, among the s bands, which pull its lower mark down to −7.4 eV, so that isn't given as a value."]}, "run_times": {"this_property": ["Our DFT code, r²SCAN+rVV10 single point with density of states, 2 runs (12 atoms, 147 k-points, 980-point k-mesh for the density of states): 42 to 47 s each on 16 vCPUs (AMD EPYC).", "Of these, the runs added for the analysis of the shells (methods run: r²SCAN+rVV10) used 13 vCPU-minutes.", "Of these, the runs added for the analysis of the band edges (methods run: r²SCAN+rVV10) used 11 vCPU-minutes.", "A calculation may also rest on runs that weren't added for it."]}}